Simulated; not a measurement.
{"series": "Ti(C2H4)Cl3*, on the clean faces of conductors", "what_changes": "the face", "about": "These values are gathered from the members' own records, and the series may have further members that aren't given here. A pair of members is compared in the methods that have both. The methods disagree on it if two put it in opposite orders, each by more than any stated margin, and it's otherwise too close to tell if one is within that margin. Signs are counted likewise. A percentage is null where the mean size is within the margin. Agreement between methods doesn't show that they're right.", "quantities": [{"quantity": "the energy of Ti(solid) + 2 CH4(g) + 3 HCl(g) → Ti(C2H4)Cl3* + 3.5 H2(g), in eV", "methods_and_checks": ["Plane-wave PAW DFT. rev-vdW-DF2 made the structures and vibrations, from starts that learned potentials proposed, and r²SCAN+rVV10, optB88-vdW and RPBE are single points on those structures. optB88-vdW is close kin to rev-vdW-DF2, so their agreement shows little, and RPBE has no dispersion, so it binds large fragments too weakly. A star marks what is adsorbed. Each fragment is alone in its cell on a clean face, where a film that grows is crowded and rough. Energies are electronic, with no zero-point energy unless they say so. Against 9 binding energies of H, O and small molecules on Ru, Rh and Ir, derived from measurements, the mean absolute error was 0.33 eV (29% of the mean size) in rev-vdW-DF2, 0.49 (43%) in r²SCAN+rVV10, 0.33 (29%) in optB88-vdW and 0.29 (25%) in RPBE. In rev-vdW-DF2, all of them were too strong. RPBE's error is mostly that of NH₃ and two alkanes, which it binds too weakly or not at all. In rev-vdW-DF2, 7 differences between them of over 0.2 eV (0.61 on average) were 25% off, and 100% had the right sign. So rev-vdW-DF2 missed our pass mark (0.2 eV and 25%, with differences under 50% off and 85% right in sign). Trends between faces are barely tested. No measured case had a halogen, a precursor or a large ligand, or was on Mo or a compound. In all 26 whole reactions that were checked against tabulated enthalpies (of metal halides, carbonyls and RuO₄), all four methods put the way from the gaseous precursor to the film too far uphill, by a mean 1.6 to 1.9 eV a molecule (47% to 57% of the mean size). Their spread doesn't show this error, and how it's shared among the steps is unknown."], "members": [{"member": "Al₃Ti(110)", "rev-vdW-DF2": -3.95, "r²SCAN+rVV10": -4.12, "optB88-vdW": -4.22, "RPBE": -2.2}, {"member": "γ-TiAl(110)", "rev-vdW-DF2": -3.93, "r²SCAN+rVV10": -4.12, "optB88-vdW": -4.21, "RPBE": -2.25}], "agreement": {"margin": 0.05, "all methods but RPBE": {"on_each_member's_sign": {"agree": 2, "disagree": 0}, "on_each_pair's_order": {"agree": 0, "disagree": 0, "too_close_to_tell": 1}}, "all methods": {"on_each_member's_sign": {"agree": 2, "disagree": 0}, "on_each_pair's_order": {"agree": 0, "disagree": 0, "too_close_to_tell": 1}}, "r²SCAN+rVV10 against rev-vdW-DF2": {"on_each_member's_sign": {"agree": 2, "disagree": 0}, "on_each_pair's_order": {"agree": 0, "disagree": 0, "too_close_to_tell": 1}, "mean_difference": -0.18, "mean_absolute_difference_as_percent_of_the_mean_size": 4.6, "mean_absolute_difference_in_changes_between_members_as_percent_of_their_mean_size": null}, "optB88-vdW against rev-vdW-DF2": {"on_each_member's_sign": {"agree": 2, "disagree": 0}, "on_each_pair's_order": {"agree": 0, "disagree": 0, "too_close_to_tell": 1}, "mean_difference": -0.275, "mean_absolute_difference_as_percent_of_the_mean_size": 7.0, "mean_absolute_difference_in_changes_between_members_as_percent_of_their_mean_size": null}, "RPBE against rev-vdW-DF2": {"on_each_member's_sign": {"agree": 2, "disagree": 0}, "on_each_pair's_order": {"agree": 0, "disagree": 0, "too_close_to_tell": 1}, "mean_difference": 1.72, "mean_absolute_difference_as_percent_of_the_mean_size": 43.5, "mean_absolute_difference_in_changes_between_members_as_percent_of_their_mean_size": null}}}]}